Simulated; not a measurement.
{"formula": "Ca2MnInO5", "space_group": "P2_1", "property": "phonon spectrum", "method": {"name": "harmonic phonons by finite displacements in r²SCAN+U", "program": "The DFT code for the forces and phonopy 4.13 for the interpolation, with our own scripts for the force constants and sums", "known_error": "In our tests of r²SCAN on magnetic insulators, mostly with a U, the highest optical frequency at Γ, without any longitudinal shift, was typically 1% from the measured one and at worst 35% (17 crystals), and the entropy, which lacks the spins' part, up to 22% too low (4)."}, "notes": ["The force constants are from frozen waves at 8 distinct wavevectors, on a superlattice that is at least 6 Å across.", "The LO–TO splitting is from Born charges and ε∞ found by perturbation theory with PBEsol+U, on the crystal as relaxed in PBEsol+U, with a U of 3.9 eV on Mn, so the longitudinal modes and the highest frequency are less sure than the rest.", "The optical frequencies at Γ are without the shift of the longitudinal modes.", "The sums over the modes are given whether or not the crystal survives to each temperature, and leave out anharmonicity, thermal expansion and the spins' part.", "An instability between the calculated wavevectors could be missed, as could a weak one to a uniform strain.", "The Debye temperature is that of a Debye spectrum with the same mean frequency, and can lie far from the usual one, which rests on the sound waves.", "The dispersion's lines are in the reciprocal axes of the conventional cell, and run from Γ up to the wave that doubles the primitive cell. A point with * is interpolated, which is least sure for the lowest branches, and can make a real mode imaginary. At ζ = 0 the longitudinal modes have their shift for that direction. On a superlattice under 10 Å across, a low mode with * can be off by half or more, as one was in our test of HfVGe. Here the interpolation may well make the lowest modes too soft.", "Wavevectors q are in the reciprocal axes of the conventional cell.", "The remaining notes are on the crystal's structure and ground state.", "In our tests on oxides, the gap in r²SCAN with a U missed measured ones by 0.5 eV on average, and was about as often too wide as too narrow.", "r²SCAN+U can choose the wrong magnetic order, or give one to a crystal that really has none."], "caution": "Some of these results are doubtful; see the notes after them.", "structure": {"cell": {"a": 3.274, "b": 10.751, "c": 6.612, "beta": 103.91}, "sites": [["Ca", "2a", 0.0482, 0, 0.1735], ["Ca", "2a", 0.1577, 0.6221, 0.2963], ["Mn", "2a", 0.4354, 0.7708, 0.9412], ["In", "2a", 0.2451, 0.3524, 0.4401], ["O", "2a", 0.0695, 0.3754, 0.1117], ["O", "2a", 0.2495, 0.9903, 0.5314], ["O", "2a", 0.2901, 0.7238, 0.6418], ["O", "2a", 0.4261, 0.3167, 0.7672], ["O", "2a", 0.4506, 0.1033, 0.9795]], "relaxed_in": "r²SCAN+U (U = 1.7 eV on Mn)", "starting_structure": "a calculated one from the Alexandria database"}, "values": {"has_imaginary_modes": false, "highest_frequency_cm-1": 682, "optical_frequencies_at_gamma_cm-1": [33, 72, 87, 88, 99, 117, 134, 136, 141, 146, 153, 161, 179, 194, 204, 227, 228, 232, 235, 247, 267, 270, 275, 282, 299, 308, 310, 312, 316, 332, 336, 342, 351, 384, 386, 390, 394, 396, 406, 440, 454, 472, 476, 478, 515, 537, 578, 587, 614, 630, 643], "highest_longitudinal_frequency_at_gamma_cm-1": 678, "frequencies_at_zone_boundary_cm-1": {"q = (0, 1/2, 0)": [28, 28, 50, 50, 76, 76, 90, 90, 121, 121, 141, 141, 146, 146, 170, 170, 214, 214, 228, 228, 243, 243, 260, 260, 279, 279, 300, 300, 306, 306, 314, 314, 337, 337, 346, 346, 387, 387, 392, 392, 421, 421, 450, 450, 478, 478, 507, 507, 578, 578, 617, 617, 640, 640], "q = (0, 0, 1/2)": [36, 60, 68, 72, 86, 91, 95, 116, 127, 127, 142, 143, 154, 157, 175, 180, 196, 206, 222, 224, 231, 239, 244, 259, 261, 268, 281, 282, 297, 297, 308, 310, 335, 339, 350, 350, 374, 381, 383, 391, 402, 416, 421, 461, 491, 497, 541, 544, 569, 574, 600, 629, 666, 682], "q = (0, 1/2, 1/2)": [62, 62, 72, 72, 89, 89, 101, 101, 126, 126, 136, 136, 149, 149, 196, 196, 201, 201, 224, 224, 232, 232, 251, 251, 261, 261, 284, 284, 295, 295, 306, 306, 339, 339, 351, 351, 382, 382, 391, 391, 403, 403, 433, 433, 497, 497, 543, 543, 569, 569, 617, 617, 673, 673], "q = (1/2, 1/2, 0)": [94, 94, 114, 114, 141, 141, 147, 147, 156, 156, 191, 191, 201, 201, 213, 213, 231, 231, 245, 245, 258, 258, 283, 283, 302, 302, 309, 309, 333, 333, 359, 359, 374, 374, 388, 388, 405, 405, 415, 415, 421, 421, 447, 447, 465, 465, 524, 524, 544, 544, 572, 572, 618, 618], "q = (1/2, 0, 1/2)": [95, 102, 110, 111, 138, 140, 141, 147, 155, 166, 186, 191, 200, 200, 211, 218, 232, 232, 237, 250, 261, 269, 277, 278, 298, 301, 310, 316, 338, 342, 345, 366, 366, 369, 382, 388, 404, 407, 416, 417, 432, 434, 449, 451, 462, 469, 497, 515, 548, 552, 570, 575, 614, 622], "q = (1/2, 0, 0)": [96, 100, 103, 114, 140, 140, 146, 151, 152, 162, 186, 193, 199, 200, 211, 220, 233, 234, 235, 247, 254, 263, 280, 284, 299, 303, 308, 316, 337, 337, 341, 359, 365, 386, 392, 392, 396, 408, 408, 419, 422, 429, 442, 450, 459, 469, 517, 528, 542, 548, 572, 572, 613, 623], "q = (1/2, 1/2, 1/2)": [98, 98, 110, 110, 142, 142, 145, 145, 159, 159, 187, 187, 199, 199, 217, 217, 231, 231, 246, 246, 261, 261, 278, 278, 299, 299, 312, 312, 340, 340, 356, 356, 371, 371, 384, 384, 406, 406, 421, 421, 426, 426, 451, 451, 463, 463, 509, 509, 549, 549, 572, 572, 618, 618]}, "dispersion_cm-1": {"(ζ, 0, 0)": {"ζ = 0": [0, 0, 0, 33, 72, 87, 88, 99, 118, 136, 136, 141, 149, 153, 162, 180, 196, 204, 227, 231, 232, 236, 247, 270, 275, 278, 296, 299, 308, 312, 316, 330, 332, 336, 351, 380, 386, 390, 391, 396, 399, 440, 451, 471, 473, 477, 505, 537, 547, 581, 587, 614, 630, 648], "ζ = 1/4*": [45, 71, 80, 98, 106, 123, 135, 147, 148, 159, 166, 174, 181, 186, 196, 208, 214, 218, 226, 230, 253, 263, 270, 271, 280, 288, 292, 298, 320, 324, 340, 346, 358, 370, 375, 386, 391, 396, 401, 408, 417, 433, 442, 457, 470, 480, 487, 530, 544, 573, 576, 584, 621, 632], "ζ = 1/2": [96, 100, 103, 114, 140, 140, 146, 151, 152, 162, 186, 193, 199, 200, 211, 220, 233, 234, 235, 247, 254, 263, 280, 284, 299, 303, 308, 316, 337, 337, 341, 359, 365, 386, 392, 392, 396, 408, 408, 419, 422, 429, 442, 450, 459, 469, 517, 528, 542, 548, 572, 572, 613, 623]}, "(0, ζ, 0)": {"ζ = 0": [0, 0, 0, 37, 83, 87, 91, 102, 117, 134, 136, 141, 146, 153, 161, 179, 194, 223, 227, 227, 235, 241, 267, 270, 275, 282, 288, 299, 309, 310, 316, 318, 333, 342, 342, 351, 384, 386, 392, 394, 406, 431, 451, 454, 476, 477, 496, 515, 575, 578, 611, 614, 633, 643], "ζ = 1/4*": [16, 26, 34, 37, 74, 88, 92, 106, 108, 130, 137, 144, 145, 152, 158, 181, 200, 222, 228, 228, 239, 241, 264, 266, 273, 285, 290, 300, 308, 309, 315, 316, 334, 341, 343, 348, 386, 387, 392, 394, 411, 429, 449, 453, 477, 478, 499, 513, 576, 578, 614, 616, 635, 643], "ζ = 1/2": [28, 28, 50, 50, 76, 76, 90, 90, 121, 121, 141, 141, 146, 146, 170, 170, 214, 214, 228, 228, 243, 243, 260, 260, 279, 279, 300, 300, 306, 306, 314, 314, 337, 337, 346, 346, 387, 387, 392, 392, 421, 421, 450, 450, 478, 478, 507, 507, 578, 578, 617, 617, 640, 640]}, "(0, 0, ζ)": {"ζ = 0": [0, 0, 0, 33, 72, 87, 88, 99, 118, 134, 136, 141, 146, 153, 162, 180, 197, 204, 227, 227, 232, 235, 247, 268, 270, 276, 282, 299, 308, 312, 312, 327, 332, 336, 342, 362, 386, 390, 393, 394, 396, 440, 442, 471, 472, 477, 511, 536, 537, 587, 594, 630, 637, 678], "ζ = 1/4*": [36, 39, 56, 71, 82, 90, 98, 102, 112, 129, 132, 144, 147, 154, 166, 180, 195, 214, 217, 226, 227, 240, 246, 263, 265, 269, 292, 299, 300, 302, 309, 317, 333, 340, 341, 353, 376, 386, 388, 396, 406, 420, 438, 455, 479, 497, 530, 537, 555, 581, 596, 630, 652, 680], "ζ = 1/2": [36, 60, 68, 72, 86, 91, 95, 116, 127, 127, 142, 143, 154, 157, 175, 180, 196, 206, 222, 224, 231, 239, 244, 259, 261, 268, 281, 282, 297, 297, 308, 310, 335, 339, 350, 350, 374, 381, 383, 391, 402, 416, 421, 461, 491, 497, 541, 544, 569, 574, 600, 629, 666, 682]}}, "density_of_states": {"bin_width_cm-1": 40, "percent_of_modes": [1, 3, 7, 9, 8, 9, 9, 8, 8, 9, 8, 6, 3, 3, 4, 3, 1, 0]}, "mean_frequency_cm-1": 314, "mean_frequency_by_element_cm-1": {"Ca": 213, "Mn": 266, "In": 177, "O": 392}, "debye_temperature_of_the_mean_frequency_K": 603, "widest_gap_cm-1": 0, "zero_point_energy_meV_per_atom": 58.4, "vibrational_free_energy_meV_per_atom": {"50 K": 58, "100 K": 57, "200 K": 47, "298 K": 29, "600 K": -63, "1000 K": -242}, "vibrational_entropy_J_per_K_mol_atoms": {"50 K": 1.3, "100 K": 5.0, "200 K": 13.6, "298 K": 21.0, "600 K": 36.5, "1000 K": 48.8}, "isochoric_heat_capacity_J_per_K_mol_atoms": {"50 K": 2.9, "100 K": 8.4, "200 K": 16.5, "298 K": 20.2, "600 K": 23.6, "1000 K": 24.4}, "isochoric_specific_heat_at_298_K_J_per_g_K": 0.551, "mean_on_site_force_constant_N_per_m": {"Ca": 126, "Mn": 294, "In": 281, "O": 163}, "rms_displacement_along_one_axis_at_298_K_Å": null, "rms_displacement_along_one_axis_at_0_K_Å": null, "rms_displacement_by_axis_at_298_K_Å": null}, "ground_state": {"method": "r²SCAN+U", "program": "dft", "energy_above_hull_meV_per_atom": 81, "magnetic_order": "antiferromagnetic"}, "notes_on_the_results": {"notes": ["No mode is imaginary at the wavevectors that were calculated. Between them the interpolation dips to 12i cm⁻¹ in a few modes, which is probably its own error. Calculated directly at q = (1/8, 0, 1/8), where it gave 10i, the lowest mode is 40 cm⁻¹.", "The zone's boundary is listed only where a wave doubles the cell. The softest mode there has 35% of its kinetic energy on In, 25% on O, 22% on Ca and 18% on Mn, and moves the atoms mostly along a.", "The spectrum has no gap wider than 6 cm⁻¹.", "The displacements are unsettled and may be far off, and the sums at 50 to 200 K are less sure than the rest, since they rest on the longest waves, which the interpolation makes too soft.", "The forces are those of its calculated antiferromagnetic order at 0 K.", "The remaining notes are on the crystal's structure and ground state.", "The crystal's relaxation began in space group Cmc2_1 with 18 atoms in the primitive cell, and didn't keep that symmetry."]}, "run_times": {"this_property": ["r²SCAN+U single point, 272 runs (spin-polarised): from 38 s (36 atoms, 64 k-points) to 13 min (144 atoms, 18 k-points) on 16 vCPUs, summing to 13 h.", "PBEsol+U single point, 2 runs (36 atoms, 24 k-points, spin-polarised): 44 to 66 s each on 4 vCPUs (Intel Xeon).", "PBEsol+U single point (36 atoms, 96 k-points, spin-polarised): 41 s on 16 vCPUs (Intel Xeon).", "PBEsol+U search for the lowest filling of the orbitals (36 atoms, 8 k-points, spin-polarised, light settings): 51 s on 4 vCPUs (Intel Xeon).", "PBEsol+U relaxation (36 atoms, 24 k-points, spin-polarised, 7 steps): 50 s on 16 vCPUs (Intel Xeon).", "PBEsol+U single point with band energies, 2 runs (36 atoms, 96 k-points, spin-polarised): 33 s (bands at 6 k-points) and 2.8 min (bands at 78 k-points) on 16 vCPUs.", "PBEsol+U DFPT permittivity and Born charges with their ground state (36 atoms, 32 k-points, further k-points of its own for the field's response, spin-polarised): 2.5 min on 16 vCPUs (Intel Xeon).", "phonopy, phonon spectrum and thermal properties from given force constants (18 atoms): 8 s on 4 vCPUs (AMD EPYC).", "phonopy, phonon density of states from given force constants (18 atoms): 4 s on 4 vCPUs (AMD EPYC).", "phonopy, phonon dispersion from given force constants (18 atoms): 2 s on 4 vCPUs (AMD EPYC).", "Together these used 209 vCPU-hours."]}}